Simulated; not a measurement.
{"material": "amorphous Si₈₀La₂₀ oxynitride with 62% N", "family": "silicate glasses and oxynitrides", "design": {"base": "Si", "second": "La", "second_percent": 20, "third": null, "third_percent": 0, "fourth": null, "fourth_percent": 0, "nitrogen": 62}, "nominal_atomic_percent": {"La": 8.16, "N": 36.7, "O": 22.49, "Si": 32.65}, "method": "One cell of this glass, which learned potentials quenched from the melt and DFT then relaxed. One cell's values scatter about the glass's. Springs kept the hot anions from pairing. So fast a quench leaves more disorder than a real glass has, and the composition may really crystallise or unmix. VASP then calculated the cells in r²SCAN+rVV10 at one k-point, without spin. A cell counts as relaxed if no force is over 0.15 eV/Å. A learned potential proposes how the ions follow a strain or a field, and directions in which it slides are pinned. That can leave one cell's modulus a fifth too high. The moduli are Voigt's averages, an upper bound. Neighbours are counted within 1.32 times the cation's usual distance to its three nearest anions, and their means are over the cations. The mean bond length averages each kind of bond's median. The formation energy is from the elements' crystals and molecules, whose runs had their own cutoff and k-meshes, with no correction. The electrons' responses are plain r²SCAN's. The spectrum is of independent electrons on a finer mesh, with the empty bands raised by HSE06's shift. Tauc's line is fitted where α is 30,000 to 200,000 per cm, and no gap is given where it ends well below the cells' lowest transitions. The index is at 633 nm, from ε∞ in a finite field, with that spectrum's dispersion.", "check_against_measurements": {"summary": "Against measurements on dense films and bulk glasses of oxides and oxynitrides, this method's mean error, and its root-mean-square error in a change, were: density 1% low and 5% (45 cases); Young's modulus 18% low and 21% (29 cases); index 1% high and 3% (34 cases); dielectric constant κ 3% low and 37% (76 cases); Tauc gap 13% low and 23% (31 cases, and 1 with no value). Over amorphous materials of all sorts, they were 1% high and 2% for 50 bond lengths, and 1% high and 13% for 53 coordination numbers. No formation energy or thermal conductivity was compared.", "properties": {"density": {"bar": "met", "least_change_taken_as_resolved": "12%"}, "Young's modulus": {"bar": "missed, with an error in a change of 21% (23% among films), against a bar of 11% and 64% for predicting no change", "least_change_taken_as_resolved": "26%"}, "refractive index": {"bar": "missed, with an error in a change of 4.1% among films, against a bar of 3.5% and 19% for predicting no change", "least_change_taken_as_resolved": "7%"}, "dielectric constant κ": {"bar": "missed, with an error in a change of 37% (45% among films), against a bar of 15% and 90% for predicting no change", "least_change_taken_as_resolved": "45%"}, "Tauc gap": {"bar": "missed, with an error in a change of 23%, against a bar of 9% and 39% for predicting no change", "least_change_taken_as_resolved": "26%"}, "mean bond length": {"bar": "missed, with an error in a change of 2.7% among films, against a bar of 2% and 22% for predicting no change", "least_change_taken_as_resolved": "4%"}, "mean coordination number": {"bar": "missed, with an error in a change of 13% (15% among films), against a bar of 10% and 69% for predicting no change", "least_change_taken_as_resolved": "17%"}}}, "atoms_in_the_cell": {"La": 8, "N": 36, "O": 22, "Si": 32}, "density_g_per_cm3": 3.823, "youngs_modulus_gpa": 149.11, "mean_coordination": 4.575, "mean_bond_length_angstrom": 1.964, "formation_energy_ev_per_atom": -1.927, "bulk_modulus_gpa": 114.17, "shear_modulus_gpa": 58.14, "failures": [], "structure_from_the_learned_potential": {"cubic_cell_side_angstrom": 10.754, "positions_angstrom": {"La": [[7.023, 1.26, 3.444], [3.08, 6.101, 7.667], [9.529, 6.235, 9.859], [4.028, 1.219, 9.18], [5.529, 7.916, 9.693], [3.821, 6.417, 3.787], [0.663, 0.961, 3.336], [1.718, 4.333, 0.587]], "N": [[8.257, 8.366, 3.136], [9.36, 1.911, 2.072], [6.97, 8.476, 0.963], [6.913, 3.501, 1.855], [2.754, 3.266, 4.63], [3.972, 4.478, 2.178], [4.918, 3.064, 10.538], [5.616, 8.019, 7.148], [1.799, 4.033, 6.767], [3.393, 8.814, 8.316], [10.59, 2.463, 8.395], [8.278, 8.486, 6.098], [9.726, 3.83, 0.193], [6.392, 2.917, 5.493], [8.235, 1.649, 10.005], [7.288, 0.35, 5.672], [5.476, 5.498, 8.841], [9.226, 6.361, 4.755], [8.934, 4.593, 2.878], [10.53, 9.53, 2.017], [1.505, 8.916, 10.431], [10.726, 8.744, 4.636], [5.973, 10.62, 10.124], [9.935, 10.718, 6.56], [7.744, 7.019, 8.53], [4.53, 2.08, 2.461], [10.565, 0.445, 10.6], [10.029, 4.891, 7.038], [0.099, 2.303, 5.373], [7.206, 5.585, 6.513], [8.098, 10.606, 1.27], [8.078, 4.361, 9.022], [4.398, 4.827, 5.989], [5.594, 10.476, 2.306], [0.113, 6.712, 2.459], [3.065, 0.376, 3.792]], "O": [[3.958, 7.998, 0.641], [0.76, 8.73, 7.567], [6.972, 6.196, 1.896], [7.899, 10.214, 8.229], [3.261, 5.207, 9.93], [6.3, 1.504, 8.018], [5.49, 7.765, 3.442], [6.297, 5.168, 4.086], [0.604, 4.774, 4.217], [3.255, 7.654, 5.842], [3.947, 3.397, 8.115], [3.503, 1.673, 6.454], [4.332, 10.131, 6.025], [3.115, 10.563, 1.174], [1.822, 2.701, 2.278], [2.145, 8.454, 2.487], [1.646, 0.213, 8.674], [8.53, 2.248, 7.016], [1.713, 10.517, 5.855], [0.802, 5.089, 9.119], [9.495, 8.562, 0.066], [1.924, 2.296, 10.103]], "Si": [[7.022, 1.788, 6.514], [7.238, 4.893, 2.792], [3.44, 3.371, 6.345], [8.897, 5.488, 6.126], [0.429, 9.59, 6.149], [8.282, 10.151, 6.618], [6.004, 4.523, 5.577], [8.983, 3.113, 9.541], [4.078, 0.413, 2.456], [8.708, 9.03, 1.57], [3.251, 3.113, 3.02], [0.479, 4.109, 7.865], [8.858, 3.439, 1.617], [1.166, 3.598, 5.19], [7.146, 0.601, 9.144], [0.544, 8.264, 2.932], [5.168, 3.349, 1.425], [10.16, 5.616, 3.494], [0.775, 1.368, 9.494], [4.521, 4.268, 9.453], [9.102, 1.029, 0.628], [1.853, 9.293, 8.722], [9.074, 8.065, 4.63], [6.462, 10.136, 0.928], [4.158, 8.702, 6.741], [7.05, 5.419, 8.344], [7.154, 7.522, 6.995], [6.745, 7.72, 2.474], [10.033, 1.704, 6.705], [2.757, 8.946, 0.991], [3.201, 0.367, 5.44], [0.063, 9.562, 0.312]]}}, "structure_relaxed_by_dft": {"cubic_cell_side_angstrom": 10.758, "positions_angstrom": {"La": [[7.018, 1.262, 3.434], [3.096, 6.105, 7.68], [9.487, 6.22, 9.939], [4.026, 1.214, 9.165], [5.529, 7.927, 9.692], [3.837, 6.395, 3.82], [0.671, 0.955, 3.345], [1.713, 4.333, 0.59]], "N": [[8.255, 8.378, 3.138], [9.355, 1.898, 2.094], [6.969, 8.478, 0.958], [6.916, 3.5, 1.865], [2.761, 3.292, 4.644], [3.968, 4.483, 2.18], [4.914, 3.055, 10.547], [5.614, 8.002, 7.138], [1.812, 4.031, 6.792], [3.413, 8.852, 8.319], [10.582, 2.469, 8.412], [8.284, 8.486, 6.102], [9.725, 3.81, 0.195], [6.4, 2.922, 5.491], [8.229, 1.641, 10.002], [7.302, 0.356, 5.658], [5.477, 5.494, 8.851], [9.236, 6.365, 4.756], [8.945, 4.594, 2.881], [10.53, 9.539, 2.019], [1.508, 8.922, 10.427], [10.73, 8.744, 4.634], [5.959, 10.612, 10.113], [9.944, 10.722, 6.557], [7.742, 7.018, 8.545], [4.53, 2.083, 2.465], [10.57, 0.453, 10.608], [10.043, 4.853, 6.994], [0.101, 2.305, 5.379], [7.212, 5.584, 6.52], [8.088, 10.618, 1.265], [8.094, 4.362, 9.018], [4.409, 4.842, 5.992], [5.589, 10.474, 2.299], [0.131, 6.708, 2.455], [3.06, 0.376, 3.788]], "O": [[3.961, 8.014, 0.626], [0.774, 8.734, 7.567], [7.001, 6.2, 1.892], [7.896, 10.205, 8.225], [3.248, 5.187, 9.92], [6.295, 1.495, 8.012], [5.485, 7.757, 3.433], [6.301, 5.177, 4.087], [0.613, 4.775, 4.215], [3.248, 7.663, 5.852], [3.969, 3.389, 8.111], [3.504, 1.671, 6.456], [4.344, 10.137, 6.017], [3.114, 10.58, 1.162], [1.825, 2.706, 2.288], [2.142, 8.469, 2.472], [1.642, 0.222, 8.674], [8.531, 2.236, 7.032], [1.718, 10.528, 5.86], [0.757, 5.121, 9.13], [9.498, 8.568, 0.066], [1.92, 2.308, 10.11]], "Si": [[7.025, 1.788, 6.512], [7.245, 4.893, 2.794], [3.456, 3.376, 6.354], [8.902, 5.479, 6.12], [0.433, 9.594, 6.145], [8.287, 10.153, 6.613], [6.012, 4.53, 5.584], [8.984, 3.102, 9.536], [4.079, 0.415, 2.451], [8.701, 9.044, 1.574], [3.255, 3.126, 3.034], [0.477, 4.121, 7.875], [8.865, 3.431, 1.63], [1.168, 3.61, 5.208], [7.141, 0.59, 9.142], [0.545, 8.271, 2.928], [5.165, 3.354, 1.426], [10.17, 5.62, 3.499], [0.77, 1.374, 9.502], [4.531, 4.258, 9.46], [9.099, 1.033, 0.63], [1.86, 9.307, 8.72], [9.073, 8.065, 4.63], [6.456, 10.14, 0.92], [4.17, 8.711, 6.742], [7.055, 5.415, 8.351], [7.164, 7.528, 7.009], [6.747, 7.727, 2.47], [10.038, 1.706, 6.711], [2.754, 8.96, 0.977], [3.204, 0.367, 5.438], [0.064, 9.572, 0.314]]}}, "run_times": ["melt and quench on the learned potential PET-MAD-S 1.6 (with VASP's single points, to correct its pressure), 6 runs (98 atoms): 4,483 to 6,243 s each on 4 vCPUs (AMD EPYC, Intel Xeon).", "r²SCAN+rVV10 relaxation in VASP, 6 runs (98 atoms): 211 to 3,612 s each on 16 vCPUs (AMD EPYC, Intel Xeon).", "r²SCAN response to a field in VASP, 4 runs (98 atoms): 1,057 to 2,332 s each on 16 vCPUs (AMD EPYC, Intel Xeon).", "r²SCAN+rVV10 force constants in VASP, 4 runs (98 atoms): 633 to 753 s each on 16 vCPUs (AMD EPYC).", "r²SCAN+rVV10 elastic constants in VASP, 6 runs (98 atoms): 583 to 2,440 s each on 16 vCPUs (AMD EPYC).", "HSE06 levels in VASP, 4 runs (98 atoms): 186 to 259 s each on 16 vCPUs (AMD EPYC).", "r²SCAN optical spectrum in VASP, 4 runs (98 atoms): 487 to 873 s each on 16 vCPUs (AMD EPYC, Intel Xeon)."]}